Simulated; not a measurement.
{"formula": "Ca2MnIr4Ge3", "space_group": "P-4m2", "property": "altermagnetism and spin splitting", "method": {"name": "r²SCAN", "program": "dft", "known_error": "Its classing of a given order agreed with a second analysis for all 137 antiferromagnets in our tests, so it is as sure as the calculated order and structure."}, "notes": ["In the calculated order, spins are opposed in all of the Mn–Mn pairs at 4.17 Å and in none at 5.89 Å. The real crystal's pattern can be another.", "The values leave out spin–orbit coupling.", "The remaining notes are on the crystal's structure and ground state.", "A non-collinear magnetic order, of which none was calculated, may be lower.", "r²SCAN can give a metal moments that are too large, or that the real one lacks, and can choose the wrong order."], "values": {"is_altermagnet": false, "largest_spin_moment_within_a_sphere_μB": 3.64}, "structure": {"cell": {"a": 4.166, "c": 10.311}, "sites": [["Ca", "2g", 0, 0.5, 0.2532], ["Mn", "1a", 0, 0, 0], ["Ir", "1c", 0.5, 0.5, 0.5], ["Ir", "1d", 0, 0, 0.5], ["Ir", "2g", 0, 0.5, 0.8663], ["Ge", "1b", 0.5, 0.5, 0], ["Ge", "2g", 0, 0.5, 0.6285]], "relaxed_in": "r²SCAN", "starting_structure": "a calculated one from the Alexandria database"}, "ground_state": {"method": "r²SCAN", "program": "dft", "energy_above_hull_meV_per_atom": 5, "magnetic_order": "antiferromagnetic"}, "notes_on_the_results": {"notes": ["It isn't an altermagnet, since a translation takes one spin's atoms to the other's, which makes the two spins' bands the same at every k-point. None of the orders that were searched is one."]}}